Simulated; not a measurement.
{"formula": "Fe3Pt", "space_group": "R-3m", "property": "electric field gradients and quadrupole couplings", "method": {"name": "r²SCAN", "program": "dft", "known_error": "These runs use the DFT code's usual PAW data, as the ground state did."}, "notes": ["The gradients are for atoms at rest. Vzz is the tensor's principal value of largest size.", "Spin–orbit coupling is left out, which can move the gradients at and beside Pt. In our tests it moved some heavy elements' by next to nothing, and Bi's in Bi₂Se₃ by over half.", "We haven't compared a gradient at Pt with measurement, so the known error doesn't cover it.", "The gradients are those of the magnetic state, whose order, uneven filling of the orbitals or slight distortion can give a site a gradient or an asymmetry that the structure's symmetry forbids. Where it makes a site's atoms differ, the largest is given.", "The remaining notes are on the crystal's structure and ground state.", "r²SCAN puts the magnetic metals Cr, Fe and Co too low in energy beside many of their compounds, so one that has been made can seem unstable, most of all where that element is among its competing phases.", "r²SCAN can give a metal moments that are too large, or that the real one lacks, and can choose the wrong order."], "caution": "Some of these results are doubtful; see the notes after them.", "values": {"sites": {"Fe": {"Vzz_1e21_V_per_m2": 2.32, "asymmetry": 0.71}, "Pt": {"Vzz_1e21_V_per_m2": -10.8, "asymmetry": 0.0, "Vzz_axis": "along c (towards a neighbouring Pt)"}}}, "structure": {"cell": {"a": 8.319, "c": 2.617}, "sites": [["Fe", "9d", 0.5, 0, 0.5], ["Pt", "3b", 0, 0, 0.5]], "relaxed_in": "r²SCAN", "starting_structure": "a calculated one from the Alexandria database"}, "ground_state": {"method": "r²SCAN", "program": "dft", "energy_above_hull_meV_per_atom": 60, "magnetic_order": "ferromagnetic"}, "notes_on_the_results": {"notes": ["By Löwdin's projections in the DFT code, Pt's d orbitals hold 9.02 electrons, and dxy + dx²−y² − (dxz + dyz)/2 − dz² is +0.03, with z along the axis of Vzz. These counts move charge from anions to cations, so they compare only between sites with like neighbours, and to about 0.03 electron. A positive imbalance makes Vzz more positive, but uneven p orbitals, which aren't counted, often outweigh it.", "The gradient at Pt is what is left of large parts that cancel.", "At Fe, a coarser mesh of k-points may change the gradient by up to a quarter, or by 0.04 × 10²¹ V/m² where it is small.", "The remaining notes are on the crystal's structure and ground state.", "The crystal lies 60 meV per atom above another structure of this formula, one from Alexandria in space group Pm-3n.", "Another structure of this formula, a measured one (COD 1523353) in space group Pm-3m, lies 8 meV per atom below the crystal."]}, "run_times": {"this_property": ["r²SCAN single point with electric field gradients (4 atoms, 21,296 k-points, spin-polarised): 2.1 min on 16 vCPUs (Intel Xeon).", "r²SCAN single point with electric field gradients on a coarser k-mesh as a check (4 atoms, 8,192 k-points, spin-polarised): 3.8 min on 4 vCPUs (Intel Xeon).", "r²SCAN single point (4 atoms, 4,394 k-points, spin-polarised): 36 s on 16 vCPUs (Intel Xeon).", "Together these used 58 vCPU-minutes."]}}